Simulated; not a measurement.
{"material": "amorphous B₀.₅Si₀.₅O₀.₇N₀.₇ on GaN", "family": "amorphous insulators on GaN and silicon carbide", "design": {"channel": "GaN", "host": "Si", "guest": "B", "share": 0.5, "nitrogen": 0.5}, "what": "one periodic stack of amorphous B₀.₅Si₀.₅O₀.₇N₀.₇ and GaN(0001), with two interfaces", "formula": "Ga120B30H18N166O45Si30", "method": "Quenched from the melt with the learned potential PET-MAD, and partly relaxed in r²SCAN with the channel's inner planes held. The barriers use this stack's line-up, HSE06 edges for the channel, and dielectric-dependent PBE0 edges for the vibrating glass. The channel is two mirrored halves, whose backs are capped with hydrogen and face each other across a gap.", "check_against_measurements": {"summary": "Barriers for holes were compared with 18 photoemission values from three groups, mostly of simple oxides on GaN. A change of insulator within one group's values was 0.63 eV off, against 1.03 eV for predicting no change, but among the metal oxides alone it was hardly better than predicting no change. Barriers for electrons failed the same check (1.6 eV off, no better than no change), and oxynitrides, the interface's own dipole and the other properties are unchecked.", "properties": {"barrier for holes": {"bar": "missed, with an error in a change of 0.63 eV, where 0.5 was allowed and predicting no change gives 1.03", "least_change_taken_as_resolved": "0.65 eV"}}, "failed": {"barrier for electrons": "an error in a change of 1.63 eV, against a bar of 0.50 and 1.60 for predicting no change"}}, "known_limit": "Against 12 measured cases on GaN and SiC, ten of this method's conduction edges were within about 0.8 eV, as often high as low. MgO's was about 3 eV too low, and that of an oxide of Al and Ti 1.5 eV too high. So a change in the barrier for electrons between insulators was no better than predicting none.", "caveats": ["By our own rule, a cell is partly crystallised if its cations' strongest Bragg peak is over half a perfect crystal's. Glassy ones have 0.15 to 0.4 of it, and some lie between.", "The hybrid's gaps of these glasses can miss those of real films by about 2 eV either way. Silica's is 9.9 eV against a measured 8.9 (Afanas'ev and Stesmans, 2000), and MgO's barriers on GaN are 2.3 eV for holes and 0.1 for electrons, against a measured 1.2 and 2.8 (Supardan and colleagues, 2019)."], "against_photoemission": "This very pair wasn't compared. In the check's SiO₂ on GaN, the barrier for holes is within 0.1 eV of the median of 2 series of measurements (whose values span 1.2 eV). In the check's Si₃N₄ on GaN, the barrier for holes is 0.53 eV above one group's measured value. Nitrogen moves the valence edge, and this design may miss by another amount.", "quench_ps": 13.8, "partly_crystallised": false, "strongest_bragg_peak_of_the_cations": 0.191, "barriers_ev": {"electrons": null, "holes": null}, "r2scan_gap_at_one_k_point_ev": 0.045, "largest_force_left_ev_angstrom": 0.051, "structure_from_learned_potential": {"lattice_angstrom": [[9.567, 5.524, 0.0], [-9.567, 5.524, 0.0], [0.0, 0.0, 47.346]], "sites_fractional": [["Ga", 0.9975, 0.4945, 0.5937], ["Ga", 0.1658, 0.833, 0.5887], ["Ga", 0.9807, 0.9857, 0.5899], ["Ga", 0.164, 0.3284, 0.5917], ["Ga", 0.3324, 0.6718, 0.5937], ["Ga", 0.3268, 0.164, 0.5863], ["Ga", 0.4874, 0.5014, 0.5928], ["Ga", 0.679, 0.8343, 0.5937], ["Ga", 0.5007, 0.003, 0.5954], ["Ga", 0.6539, 0.3277, 0.5986], ["Ga", 0.8376, 0.6587, 0.5913], ["Ga", 0.8322, 0.1664, 0.5918], ["N", 0.1648, 0.6647, 0.5781], ["N", 0.3338, 0.0006, 0.5783], ["N", 0.1547, 0.1547, 0.5791], ["N", 0.327, 0.5022, 0.5788], ["N", 0.5081, 0.838, 0.5808], ["N", 0.4923, 0.3357, 0.5807], ["N", 0.6628, 0.6585, 0.5809], ["N", 0.8282, 0.0007, 0.5768], ["N", 0.6635, 0.1691, 0.5813], ["N", 0.8234, 0.4853, 0.5799], ["N", 0.9987, 0.8324, 0.577], ["N", 0.0006, 0.3323, 0.5792], ["Ga", 0.1665, 0.665, 0.5373], ["Ga", 0.3342, 0.9988, 0.5366], ["Ga", 0.1639, 0.1653, 0.5367], ["Ga", 0.3328, 0.5012, 0.5375], ["Ga", 0.5017, 0.8345, 0.5388], ["Ga", 0.5021, 0.3357, 0.5377], ["Ga", 0.6661, 0.6661, 0.5381], ["Ga", 0.832, 0.0001, 0.5364], ["Ga", 0.6659, 0.1674, 0.539], ["Ga", 0.8319, 0.4968, 0.5385], ["Ga", 0.9999, 0.8334, 0.5362], ["Ga", 0.9999, 0.3339, 0.5377], ["N", 0.0, 0.5, 0.5242], ["N", 0.1667, 0.8333, 0.5242], ["N", 0.0, 0.0, 0.5242], ["N", 0.1667, 0.3333, 0.5242], ["N", 0.3333, 0.6667, 0.5242], ["N", 0.3333, 0.1667, 0.5242], ["N", 0.5, 0.5, 0.5242], ["N", 0.6667, 0.8333, 0.5242], ["N", 0.5, 0.0, 0.5242], ["N", 0.6667, 0.3333, 0.5242], ["N", 0.8333, 0.6667, 0.5242], ["N", 0.8333, 0.1667, 0.5242], ["Ga", 0.0, 0.5, 0.4829], ["Ga", 0.1667, 0.8333, 0.4829], ["Ga", 0.0, 0.0, 0.4829], ["Ga", 0.1667, 0.3333, 0.4829], ["Ga", 0.3333, 0.6667, 0.4829], ["Ga", 0.3333, 0.1667, 0.4829], ["Ga", 0.5, 0.5, 0.4829], ["Ga", 0.6667, 0.8333, 0.4829], ["Ga", 0.5, 0.0, 0.4829], ["Ga", 0.6667, 0.3333, 0.4829], ["Ga", 0.8333, 0.6667, 0.4829], ["Ga", 0.8333, 0.1667, 0.4829], ["N", 0.1667, 0.6667, 0.4694], ["N", 0.3333, 1.0, 0.4694], ["N", 0.1667, 0.1667, 0.4694], ["N", 0.3333, 0.5, 0.4694], ["N", 0.5, 0.8333, 0.4694], ["N", 0.5, 0.3333, 0.4694], ["N", 0.6667, 0.6667, 0.4694], ["N", 0.8333, 1.0, 0.4694], ["N", 0.6667, 0.1667, 0.4694], ["N", 0.8333, 0.5, 0.4694], ["N", 0.0, 0.8333, 0.4694], ["N", 1.0, 0.3333, 0.4694], ["Ga", 0.1667, 0.6667, 0.428], ["Ga", 0.3333, 1.0, 0.428], ["Ga", 0.1667, 0.1667, 0.428], ["Ga", 0.3333, 0.5, 0.428], ["Ga", 0.5, 0.8333, 0.428], ["Ga", 0.5, 0.3333, 0.428], ["Ga", 0.6667, 0.6667, 0.428], ["Ga", 0.8333, 1.0, 0.428], ["Ga", 0.6667, 0.1667, 0.428], ["Ga", 0.8333, 0.5, 0.428], ["Ga", 0.0, 0.8333, 0.428], ["Ga", 1.0, 0.3333, 0.428], ["N", 0.0, 0.5, 0.4145], ["N", 0.1667, 0.8333, 0.4145], ["N", 0.0, 0.0, 0.4145], ["N", 0.1667, 0.3333, 0.4145], ["N", 0.3333, 0.6667, 0.4145], ["N", 0.3333, 0.1667, 0.4145], ["N", 0.5, 0.5, 0.4145], ["N", 0.6667, 0.8333, 0.4145], ["N", 0.5, 0.0, 0.4145], ["N", 0.6667, 0.3333, 0.4145], ["N", 0.8333, 0.6667, 0.4145], ["N", 0.8333, 0.1667, 0.4145], ["Ga", 0.0, 0.5, 0.3732], ["Ga", 0.1667, 0.8333, 0.3732], ["Ga", 0.0, 0.0, 0.3732], ["Ga", 0.1667, 0.3333, 0.3732], ["Ga", 0.3333, 0.6667, 0.3732], ["Ga", 0.3333, 0.1667, 0.3732], ["Ga", 0.5, 0.5, 0.3732], ["Ga", 0.6667, 0.8333, 0.3732], ["Ga", 0.5, 0.0, 0.3732], ["Ga", 0.6667, 0.3333, 0.3732], ["Ga", 0.8333, 0.6667, 0.3732], ["Ga", 0.8333, 0.1667, 0.3732], ["N", 0.1667, 0.6667, 0.3597], ["N", 0.3333, 1.0, 0.3597], ["N", 0.1667, 0.1667, 0.3597], ["N", 0.3333, 0.5, 0.3597], ["N", 0.5, 0.8333, 0.3597], ["N", 0.5, 0.3333, 0.3597], ["N", 0.6667, 0.6667, 0.3597], ["N", 0.8333, 1.0, 0.3597], ["N", 0.6667, 0.1667, 0.3597], ["N", 0.8333, 0.5, 0.3597], ["N", 0.0, 0.8333, 0.3597], ["N", 1.0, 0.3333, 0.3597], ["H", 0.3333, 1.0, 0.3381], ["H", 0.1667, 0.1667, 0.3381], ["H", 0.3333, 0.5, 0.3381], ["H", 0.5, 0.8333, 0.3381], ["H", 0.6667, 0.6667, 0.3381], ["H", 0.6667, 0.1667, 0.3381], ["H", 0.8333, 0.5, 0.3381], ["H", 0.0, 0.8333, 0.3381], ["H", 1.0, 0.3333, 0.3381], ["Ga", 0.9941, 0.4977, 0.9985], ["Ga", 0.1719, 0.8237, 0.9956], ["Ga", 0.9834, 0.9872, 0.0018], ["Ga", 0.1653, 0.3284, 0.0004], ["Ga", 0.3295, 0.6572, 0.9997], ["Ga", 0.3304, 0.1613, 0.0069], ["Ga", 0.4972, 0.4991, 0.0052], ["Ga", 0.6767, 0.8379, 0.0021], ["Ga", 0.5108, 0.9946, 0.9976], ["Ga", 0.6603, 0.3258, 0.0024], ["Ga", 0.8338, 0.6628, 0.0023], ["Ga", 0.8357, 0.1694, 0.0008], ["N", 0.1646, 0.6622, 0.0133], ["N", 0.3379, 0.9947, 0.0101], ["N", 0.1579, 0.1547, 0.0129], ["N", 0.3294, 0.4946, 0.0156], ["N", 0.5001, 0.8247, 0.0124], ["N", 0.4948, 0.3288, 0.0167], ["N", 0.6688, 0.6661, 0.0144], ["N", 0.8333, 0.0069, 0.0169], ["N", 0.6657, 0.1636, 0.0139], ["N", 0.8278, 0.494, 0.0137], ["N", 0.0055, 0.8304, 0.012], ["N", 0.0023, 0.3363, 0.0128], ["Ga", 0.1662, 0.6659, 0.0543], ["Ga", 0.3339, 0.9966, 0.0546], ["Ga", 0.1642, 0.1659, 0.0556], ["Ga", 0.332, 0.5, 0.056], ["Ga", 0.4995, 0.8317, 0.0545], ["Ga", 0.5007, 0.3337, 0.0572], ["Ga", 0.6676, 0.6674, 0.0559], ["Ga", 0.8333, 0.0014, 0.0568], ["Ga", 0.6666, 0.1656, 0.0551], ["Ga", 0.8336, 0.4992, 0.0553], ["Ga", 0.0022, 0.8334, 0.0545], ["Ga", 0.0003, 0.3344, 0.0545], ["N", 0.0, 0.5, 0.0684], ["N", 0.1667, 0.8333, 0.0684], ["N", 0.0, 0.0, 0.0684], ["N", 0.1667, 0.3333, 0.0684], ["N", 0.3333, 0.6667, 0.0684], ["N", 0.3333, 0.1667, 0.0684], ["N", 0.5, 0.5, 0.0684], ["N", 0.6667, 0.8333, 0.0684], ["N", 0.5, 0.0, 0.0684], ["N", 0.6667, 0.3333, 0.0684], ["N", 0.8333, 0.6667, 0.0684], ["N", 0.8333, 0.1667, 0.0684], ["Ga", 0.0, 0.5, 0.1097], ["Ga", 0.1667, 0.8333, 0.1097], ["Ga", 0.0, 0.0, 0.1097], ["Ga", 0.1667, 0.3333, 0.1097], ["Ga", 0.3333, 0.6667, 0.1097], ["Ga", 0.3333, 0.1667, 0.1097], ["Ga", 0.5, 0.5, 0.1097], ["Ga", 0.6667, 0.8333, 0.1097], ["Ga", 0.5, 0.0, 0.1097], ["Ga", 0.6667, 0.3333, 0.1097], ["Ga", 0.8333, 0.6667, 0.1097], ["Ga", 0.8333, 0.1667, 0.1097], ["N", 0.1667, 0.6667, 0.1232], ["N", 0.3333, 1.0, 0.1232], ["N", 0.1667, 0.1667, 0.1232], ["N", 0.3333, 0.5, 0.1232], ["N", 0.5, 0.8333, 0.1232], ["N", 0.5, 0.3333, 0.1232], ["N", 0.6667, 0.6667, 0.1232], ["N", 0.8333, 1.0, 0.1232], ["N", 0.6667, 0.1667, 0.1232], ["N", 0.8333, 0.5, 0.1232], ["N", 0.0, 0.8333, 0.1232], ["N", 1.0, 0.3333, 0.1232], ["Ga", 0.1667, 0.6667, 0.1646], ["Ga", 0.3333, 1.0, 0.1646], ["Ga", 0.1667, 0.1667, 0.1646], ["Ga", 0.3333, 0.5, 0.1646], ["Ga", 0.5, 0.8333, 0.1646], ["Ga", 0.5, 0.3333, 0.1646], ["Ga", 0.6667, 0.6667, 0.1646], ["Ga", 0.8333, 1.0, 0.1646], ["Ga", 0.6667, 0.1667, 0.1646], ["Ga", 0.8333, 0.5, 0.1646], ["Ga", 0.0, 0.8333, 0.1646], ["Ga", 1.0, 0.3333, 0.1646], ["N", 0.0, 0.5, 0.1781], ["N", 0.1667, 0.8333, 0.1781], ["N", 0.0, 0.0, 0.1781], ["N", 0.1667, 0.3333, 0.1781], ["N", 0.3333, 0.6667, 0.1781], ["N", 0.3333, 0.1667, 0.1781], ["N", 0.5, 0.5, 0.1781], ["N", 0.6667, 0.8333, 0.1781], ["N", 0.5, 0.0, 0.1781], ["N", 0.6667, 0.3333, 0.1781], ["N", 0.8333, 0.6667, 0.1781], ["N", 0.8333, 0.1667, 0.1781], ["Ga", 0.0, 0.5, 0.2194], ["Ga", 0.1667, 0.8333, 0.2194], ["Ga", 0.0, 0.0, 0.2194], ["Ga", 0.1667, 0.3333, 0.2194], ["Ga", 0.3333, 0.6667, 0.2194], ["Ga", 0.3333, 0.1667, 0.2194], ["Ga", 0.5, 0.5, 0.2194], ["Ga", 0.6667, 0.8333, 0.2194], ["Ga", 0.5, 0.0, 0.2194], ["Ga", 0.6667, 0.3333, 0.2194], ["Ga", 0.8333, 0.6667, 0.2194], ["Ga", 0.8333, 0.1667, 0.2194], ["N", 0.1667, 0.6667, 0.2329], ["N", 0.3333, 1.0, 0.2329], ["N", 0.1667, 0.1667, 0.2329], ["N", 0.3333, 0.5, 0.2329], ["N", 0.5, 0.8333, 0.2329], ["N", 0.5, 0.3333, 0.2329], ["N", 0.6667, 0.6667, 0.2329], ["N", 0.8333, 1.0, 0.2329], ["N", 0.6667, 0.1667, 0.2329], ["N", 0.8333, 0.5, 0.2329], ["N", 0.0, 0.8333, 0.2329], ["N", 1.0, 0.3333, 0.2329], ["H", 0.3333, 1.0, 0.2545], ["H", 0.1667, 0.1667, 0.2545], ["H", 0.3333, 0.5, 0.2545], ["H", 0.5, 0.8333, 0.2545], ["H", 0.6667, 0.6667, 0.2545], ["H", 0.6667, 0.1667, 0.2545], ["H", 0.8333, 0.5, 0.2545], ["H", 0.0, 0.8333, 0.2545], ["H", 1.0, 0.3333, 0.2545], ["B", 0.038, 0.6763, 0.6317], ["B", 0.664, 0.3071, 0.7348], ["N", 0.516, 0.5945, 0.7138], ["B", 0.4371, 0.9758, 0.7924], ["N", 0.5733, 0.4885, 0.8968], ["Si", 0.8743, 0.0302, 0.8339], ["Si", 0.5583, 0.8956, 0.7501], ["O", 0.7851, 0.778, 0.7936], ["B", 0.4241, 0.4079, 0.901], ["B", 0.4403, 0.6594, 0.6474], ["Si", 0.9833, 0.7412, 0.8763], ["N", 0.9971, 0.6125, 0.8577], ["N", 0.5544, 0.0111, 0.7735], ["O", 0.8498, 0.6751, 0.9608], ["N", 0.6675, 0.1966, 0.9246], ["O", 0.2452, 0.6369, 0.7114], ["N", 0.5893, 0.2965, 0.6383], ["N", 0.2315, 0.4925, 0.7598], ["B", 0.8362, 0.0875, 0.8915], ["Si", 0.6513, 0.0622, 0.8037], ["Si", 0.709, 0.0842, 0.9424], ["O", 0.0593, 0.6153, 0.6843], ["Si", 0.6432, 0.6893, 0.6901], ["Si", 0.9062, 0.5935, 0.9382], ["N", 0.1575, 0.1569, 0.8491], ["N", 0.7375, 0.9672, 0.8103], ["Si", 0.652, 0.4418, 0.6647], ["B", 0.2668, 0.2101, 0.727], ["O", 0.575, 0.9827, 0.9619], ["Si", 0.7298, 0.241, 0.8903], ["B", 0.8216, 0.3634, 0.8144], ["B", 0.1975, 0.689, 0.6908], ["O", 0.3002, 0.9217, 0.7867], ["Si", 0.9557, 0.4763, 0.6653], ["B", 0.6834, 0.4527, 0.8992], ["N", 0.7345, 0.4449, 0.7451], ["O", 0.2902, 0.8143, 0.6783], ["O", 0.4147, 0.522, 0.6362], ["B", 0.7481, 0.5529, 0.7308], ["N", 0.2897, 0.597, 0.9609], ["N", 0.2317, 0.6275, 0.8159], ["Si", 0.8626, 0.8228, 0.9463], ["B", 0.5356, 0.3952, 0.961], ["O", 0.2873, 0.1389, 0.7055], ["Si", 0.6337, 0.1109, 0.7006], ["B", 0.6851, 0.9477, 0.6953], ["B", 0.237, 0.1702, 0.7769], ["Si", 0.9336, 0.9578, 0.6919], ["O", 0.0344, 0.9253, 0.9475], ["N", 0.5174, 0.1371, 0.6811], ["O", 0.2074, 0.3028, 0.6278], ["O", 0.1104, 0.3379, 0.7215], ["N", 0.1547, 0.3419, 0.8134], ["O", 0.8676, 0.1486, 0.6282], ["B", 0.3794, 0.6723, 0.8234], ["O", 0.9992, 0.9487, 0.7221], ["N", 0.1817, 0.1244, 0.7507], ["N", 0.7628, 0.7819, 0.9177], ["B", 0.5099, 0.0232, 0.8719], ["O", 0.7639, 0.6585, 0.7169], ["O", 0.8433, 0.1707, 0.9625], ["N", 0.9199, 0.6907, 0.6275], ["O", 0.7281, 0.2403, 0.7222], ["N", 0.278, 0.2101, 0.8023], ["O", 0.8575, 0.0214, 0.8693], ["Si", 0.6723, 0.6663, 0.8896], ["B", 0.4658, 0.7705, 0.8712], ["N", 0.5905, 0.9517, 0.7166], ["Si", 0.4566, 0.2178, 0.7017], ["Si", 0.814, 0.5164, 0.8543], ["N", 0.046, 0.8843, 0.7694], ["O", 0.4568, 0.8921, 0.8798], ["N", 0.9856, 0.5248, 0.9581], ["O", 0.7577, 0.4901, 0.9241], ["B", 0.7268, 0.8622, 0.7889], ["N", 0.9687, 0.334, 0.6732], ["O", 0.2439, 0.9994, 0.9142], ["O", 0.6551, 0.1127, 0.8681], ["O", 0.4135, 0.5868, 0.8072], ["O", 0.9619, 0.8651, 0.669], ["N", 0.8933, 0.2485, 0.8944], ["Si", 0.1421, 0.806, 0.7777], ["N", 0.009, 0.7244, 0.9129], ["Si", 0.069, 0.607, 0.8245], ["N", 0.0247, 0.5398, 0.6326], ["O", 0.2047, 0.3217, 0.9631], ["O", 0.4356, 0.0938, 0.8745], ["N", 0.5184, 0.3846, 0.6905], ["B", 0.02, 0.3223, 0.8208], ["N", 0.9737, 0.9509, 0.8263], ["N", 0.9708, 0.4239, 0.8176], ["N", 0.6971, 0.6195, 0.6617], ["O", 0.9289, 0.196, 0.832], ["B", 0.6917, 0.8566, 0.907], ["N", 0.3294, 0.2671, 0.8891], ["O", 0.2471, 0.4019, 0.6733], ["O", 0.1903, 0.3673, 0.8723], ["O", 0.1455, 0.6943, 0.7562], ["Si", 0.1574, 0.6134, 0.9464], ["N", 0.9956, 0.126, 0.6803], ["Si", 0.2558, 0.6468, 0.745], ["O", 0.0803, 0.9091, 0.8679], ["O", 0.5157, 0.2233, 0.7339], ["N", 0.5963, 0.3147, 0.9645], ["B", 0.0802, 0.0046, 0.8482], ["O", 0.1757, 0.8054, 0.6298], ["O", 0.4665, 0.227, 0.9243], ["B", 0.4586, 0.4512, 0.71], ["B", 0.5229, 0.1507, 0.6497], ["B", 0.1949, 0.2365, 0.8208], ["B", 0.0687, 0.9804, 0.7465], ["Si", 0.8431, 0.7596, 0.6466], ["B", 0.2866, 0.4056, 0.6458], ["Si", 0.3354, 0.8454, 0.6453], ["O", 0.4068, 0.7613, 0.7554], ["Si", 0.2518, 0.4991, 0.7957], ["Si", 0.2537, 0.5036, 0.8933], ["N", 0.7227, 0.0677, 0.6774], ["N", 0.7547, 0.8683, 0.6947], ["Si", 0.0916, 0.3027, 0.6878], ["Si", 0.9481, 0.8265, 0.8002], ["O", 0.496, 0.0108, 0.8195], ["N", 0.748, 0.0053, 0.9145], ["O", 0.8092, 0.8561, 0.6241], ["N", 0.7267, 0.3842, 0.879], ["N", 0.3651, 0.7157, 0.633], ["B", 0.5807, 0.2398, 0.938], ["O", 0.3289, 0.6522, 0.88], ["O", 0.7636, 0.4442, 0.8236], ["Si", 0.328, 0.4681, 0.9505], ["O", 0.8148, 0.8844, 0.9721], ["N", 0.4831, 0.4792, 0.9643], ["O", 0.7391, 0.2297, 0.8063], ["O", 0.6713, 0.8552, 0.7631], ["Si", 0.8778, 0.1624, 0.6615], ["N", 0.4574, 0.0139, 0.6346], ["N", 0.1126, 0.488, 0.9139], ["N", 0.0346, 0.7262, 0.8066], ["N", 0.5917, 0.7658, 0.8866], ["Si", 0.1335, 0.8675, 0.932], ["B", 0.0015, 0.3661, 0.9053], ["Si", 0.3616, 0.1362, 0.8981], ["N", 0.3574, 0.4753, 0.9155], ["B", 0.2228, 0.2607, 0.871], ["O", 0.5255, 0.7183, 0.6691], ["O", 0.7989, 0.4459, 0.6729], ["N", 0.8012, 0.6564, 0.8695], ["B", 0.2306, 0.3994, 0.7373], ["N", 0.1945, 0.792, 0.9553], ["N", 0.3347, 0.3589, 0.7285], ["O", 0.4751, 0.7623, 0.8413]]}, "structure_after_r2scan": {"lattice_angstrom": [[9.567, 5.524, 0.0], [-9.567, 5.524, 0.0], [0.0, 0.0, 47.346]], "sites_fractional": [["Ga", 0.9999, 0.4967, 0.5929], ["Ga", 0.1662, 0.8362, 0.5891], ["Ga", 0.9767, 0.9836, 0.5923], ["Ga", 0.1653, 0.3276, 0.5924], ["Ga", 0.3318, 0.6727, 0.5937], ["Ga", 0.3261, 0.1676, 0.5884], ["Ga", 0.4879, 0.5029, 0.5941], ["Ga", 0.6794, 0.8357, 0.5929], ["Ga", 0.5022, 0.0055, 0.5951], ["Ga", 0.6557, 0.3305, 0.598], ["Ga", 0.8402, 0.6611, 0.5915], ["Ga", 0.8355, 0.1681, 0.5919], ["N", 0.1665, 0.6687, 0.5777], ["N", 0.3344, 0.0042, 0.5786], ["N", 0.152, 0.1531, 0.5793], ["N", 0.3276, 0.5036, 0.5789], ["N", 0.5082, 0.8396, 0.5804], ["N", 0.4928, 0.3373, 0.5804], ["N", 0.6644, 0.6601, 0.5809], ["N", 0.8283, 0.0021, 0.5765], ["N", 0.6667, 0.1711, 0.5811], ["N", 0.8252, 0.4876, 0.5795], ["N", 0.9999, 0.835, 0.5767], ["N", 0.0034, 0.3343, 0.5789], ["Ga", 0.1669, 0.6659, 0.5374], ["Ga", 0.334, 0.9999, 0.5372], ["Ga", 0.1633, 0.1643, 0.5375], ["Ga", 0.3327, 0.5013, 0.538], ["Ga", 0.5018, 0.8348, 0.5389], ["Ga", 0.5013, 0.3356, 0.5382], ["Ga", 0.6661, 0.6657, 0.5385], ["Ga", 0.8325, 0.0003, 0.5366], ["Ga", 0.6666, 0.1677, 0.5391], ["Ga", 0.8319, 0.4972, 0.5385], ["Ga", 0.0002, 0.8342, 0.5366], ["Ga", 0.0008, 0.3342, 0.5379], ["N", 0.0, 0.5, 0.5242], ["N", 0.1667, 0.8333, 0.5242], ["N", 0.0, 0.0, 0.5242], ["N", 0.1667, 0.3333, 0.5242], ["N", 0.3333, 0.6667, 0.5242], ["N", 0.3333, 0.1667, 0.5242], ["N", 0.5, 0.5, 0.5242], ["N", 0.6667, 0.8333, 0.5242], ["N", 0.5, 0.0, 0.5242], ["N", 0.6667, 0.3333, 0.5242], ["N", 0.8333, 0.6667, 0.5242], ["N", 0.8333, 0.1667, 0.5242], ["Ga", 0.0, 0.5, 0.4829], ["Ga", 0.1667, 0.8333, 0.4829], ["Ga", 0.0, 0.0, 0.4829], ["Ga", 0.1667, 0.3333, 0.4829], ["Ga", 0.3333, 0.6667, 0.4829], ["Ga", 0.3333, 0.1667, 0.4829], ["Ga", 0.5, 0.5, 0.4829], ["Ga", 0.6667, 0.8333, 0.4829], ["Ga", 0.5, 0.0, 0.4829], ["Ga", 0.6667, 0.3333, 0.4829], ["Ga", 0.8333, 0.6667, 0.4829], ["Ga", 0.8333, 0.1667, 0.4829], ["N", 0.1667, 0.6667, 0.4694], ["N", 0.3333, 1.0, 0.4694], ["N", 0.1667, 0.1667, 0.4694], ["N", 0.3333, 0.5, 0.4694], ["N", 0.5, 0.8333, 0.4694], ["N", 0.5, 0.3333, 0.4694], ["N", 0.6667, 0.6667, 0.4694], ["N", 0.8333, 1.0, 0.4694], ["N", 0.6667, 0.1667, 0.4694], ["N", 0.8333, 0.5, 0.4694], ["N", 0.0, 0.8333, 0.4694], ["N", 1.0, 0.3333, 0.4694], ["Ga", 0.1667, 0.6667, 0.428], ["Ga", 0.3333, 1.0, 0.428], ["Ga", 0.1667, 0.1667, 0.428], ["Ga", 0.3333, 0.5, 0.428], ["Ga", 0.5, 0.8333, 0.428], ["Ga", 0.5, 0.3333, 0.428], ["Ga", 0.6667, 0.6667, 0.428], ["Ga", 0.8333, 1.0, 0.428], ["Ga", 0.6667, 0.1667, 0.428], ["Ga", 0.8333, 0.5, 0.428], ["Ga", 0.0, 0.8333, 0.428], ["Ga", 1.0, 0.3333, 0.428], ["N", 0.0, 0.5, 0.4145], ["N", 0.1667, 0.8333, 0.4145], ["N", 0.0, 0.0, 0.4145], ["N", 0.1667, 0.3333, 0.4145], ["N", 0.3333, 0.6667, 0.4145], ["N", 0.3333, 0.1667, 0.4145], ["N", 0.5, 0.5, 0.4145], ["N", 0.6667, 0.8333, 0.4145], ["N", 0.5, 0.0, 0.4145], ["N", 0.6667, 0.3333, 0.4145], ["N", 0.8333, 0.6667, 0.4145], ["N", 0.8333, 0.1667, 0.4145], ["Ga", 0.0, 0.5, 0.3732], ["Ga", 0.1667, 0.8333, 0.3732], ["Ga", 0.0, 0.0, 0.3732], ["Ga", 0.1667, 0.3333, 0.3732], ["Ga", 0.3333, 0.6667, 0.3732], ["Ga", 0.3333, 0.1667, 0.3732], ["Ga", 0.5, 0.5, 0.3732], ["Ga", 0.6667, 0.8333, 0.3732], ["Ga", 0.5, 0.0, 0.3732], ["Ga", 0.6667, 0.3333, 0.3732], ["Ga", 0.8333, 0.6667, 0.3732], ["Ga", 0.8333, 0.1667, 0.3732], ["N", 0.1667, 0.6667, 0.3597], ["N", 0.3333, 1.0, 0.3597], ["N", 0.1667, 0.1667, 0.3597], ["N", 0.3333, 0.5, 0.3597], ["N", 0.5, 0.8333, 0.3597], ["N", 0.5, 0.3333, 0.3597], ["N", 0.6667, 0.6667, 0.3597], ["N", 0.8333, 1.0, 0.3597], ["N", 0.6667, 0.1667, 0.3597], ["N", 0.8333, 0.5, 0.3597], ["N", 0.0, 0.8333, 0.3597], ["N", 1.0, 0.3333, 0.3597], ["H", 0.3333, 1.0, 0.3381], ["H", 0.1667, 0.1667, 0.3381], ["H", 0.3333, 0.5, 0.3381], ["H", 0.5, 0.8333, 0.3381], ["H", 0.6667, 0.6667, 0.3381], ["H", 0.6667, 0.1667, 0.3381], ["H", 0.8333, 0.5, 0.3381], ["H", 0.0, 0.8333, 0.3381], ["H", 1.0, 0.3333, 0.3381], ["Ga", 0.9961, 0.4999, 0.9975], ["Ga", 0.1757, 0.8261, 0.9949], ["Ga", 0.986, 0.9899, 0.001], ["Ga", 0.1674, 0.3305, 0.9995], ["Ga", 0.3315, 0.6587, 0.9991], ["Ga", 0.3329, 0.1637, 0.0047], ["Ga", 0.4997, 0.5005, 0.0042], ["Ga", 0.6804, 0.8417, 0.0011], ["Ga", 0.5145, 0.997, 0.9969], ["Ga", 0.6613, 0.327, 0.002], ["Ga", 0.837, 0.666, 0.0016], ["Ga", 0.8385, 0.1716, 0.0005], ["N", 0.1667, 0.6639, 0.013], ["N", 0.3411, 0.9968, 0.01], ["N", 0.1602, 0.1575, 0.0126], ["N", 0.3321, 0.4963, 0.0153], ["N", 0.5026, 0.8267, 0.012], ["N", 0.497, 0.3311, 0.0164], ["N", 0.6716, 0.6689, 0.0137], ["N", 0.8353, 0.0087, 0.0168], ["N", 0.6682, 0.1656, 0.0139], ["N", 0.83, 0.4964, 0.0132], ["N", 0.0082, 0.8328, 0.012], ["N", 0.0051, 0.3393, 0.0126], ["Ga", 0.1664, 0.6662, 0.054], ["Ga", 0.3342, 0.9971, 0.054], ["Ga", 0.1646, 0.166, 0.055], ["Ga", 0.3323, 0.5, 0.0556], ["Ga", 0.4999, 0.832, 0.0541], ["Ga", 0.5003, 0.3335, 0.0568], ["Ga", 0.6678, 0.6678, 0.0554], ["Ga", 0.8335, 0.0016, 0.0565], ["Ga", 0.6667, 0.1657, 0.0549], ["Ga", 0.8338, 0.4994, 0.0549], ["Ga", 0.0027, 0.8338, 0.0542], ["Ga", 0.0008, 0.3348, 0.0542], ["N", 0.0, 0.5, 0.0684], ["N", 0.1667, 0.8333, 0.0684], ["N", 0.0, 0.0, 0.0684], ["N", 0.1667, 0.3333, 0.0684], ["N", 0.3333, 0.6667, 0.0684], ["N", 0.3333, 0.1667, 0.0684], ["N", 0.5, 0.5, 0.0684], ["N", 0.6667, 0.8333, 0.0684], ["N", 0.5, 0.0, 0.0684], ["N", 0.6667, 0.3333, 0.0684], ["N", 0.8333, 0.6667, 0.0684], ["N", 0.8333, 0.1667, 0.0684], ["Ga", 0.0, 0.5, 0.1097], ["Ga", 0.1667, 0.8333, 0.1097], ["Ga", 0.0, 0.0, 0.1097], ["Ga", 0.1667, 0.3333, 0.1097], ["Ga", 0.3333, 0.6667, 0.1097], ["Ga", 0.3333, 0.1667, 0.1097], ["Ga", 0.5, 0.5, 0.1097], ["Ga", 0.6667, 0.8333, 0.1097], ["Ga", 0.5, 0.0, 0.1097], ["Ga", 0.6667, 0.3333, 0.1097], ["Ga", 0.8333, 0.6667, 0.1097], ["Ga", 0.8333, 0.1667, 0.1097], ["N", 0.1667, 0.6667, 0.1232], ["N", 0.3333, 1.0, 0.1232], ["N", 0.1667, 0.1667, 0.1232], ["N", 0.3333, 0.5, 0.1232], ["N", 0.5, 0.8333, 0.1232], ["N", 0.5, 0.3333, 0.1232], ["N", 0.6667, 0.6667, 0.1232], ["N", 0.8333, 1.0, 0.1232], ["N", 0.6667, 0.1667, 0.1232], ["N", 0.8333, 0.5, 0.1232], ["N", 0.0, 0.8333, 0.1232], ["N", 1.0, 0.3333, 0.1232], ["Ga", 0.1667, 0.6667, 0.1646], ["Ga", 0.3333, 1.0, 0.1646], ["Ga", 0.1667, 0.1667, 0.1646], ["Ga", 0.3333, 0.5, 0.1646], ["Ga", 0.5, 0.8333, 0.1646], ["Ga", 0.5, 0.3333, 0.1646], ["Ga", 0.6667, 0.6667, 0.1646], ["Ga", 0.8333, 1.0, 0.1646], ["Ga", 0.6667, 0.1667, 0.1646], ["Ga", 0.8333, 0.5, 0.1646], ["Ga", 0.0, 0.8333, 0.1646], ["Ga", 1.0, 0.3333, 0.1646], ["N", 0.0, 0.5, 0.1781], ["N", 0.1667, 0.8333, 0.1781], ["N", 0.0, 0.0, 0.1781], ["N", 0.1667, 0.3333, 0.1781], ["N", 0.3333, 0.6667, 0.1781], ["N", 0.3333, 0.1667, 0.1781], ["N", 0.5, 0.5, 0.1781], ["N", 0.6667, 0.8333, 0.1781], ["N", 0.5, 0.0, 0.1781], ["N", 0.6667, 0.3333, 0.1781], ["N", 0.8333, 0.6667, 0.1781], ["N", 0.8333, 0.1667, 0.1781], ["Ga", 0.0, 0.5, 0.2194], ["Ga", 0.1667, 0.8333, 0.2194], ["Ga", 0.0, 0.0, 0.2194], ["Ga", 0.1667, 0.3333, 0.2194], ["Ga", 0.3333, 0.6667, 0.2194], ["Ga", 0.3333, 0.1667, 0.2194], ["Ga", 0.5, 0.5, 0.2194], ["Ga", 0.6667, 0.8333, 0.2194], ["Ga", 0.5, 0.0, 0.2194], ["Ga", 0.6667, 0.3333, 0.2194], ["Ga", 0.8333, 0.6667, 0.2194], ["Ga", 0.8333, 0.1667, 0.2194], ["N", 0.1667, 0.6667, 0.2329], ["N", 0.3333, 1.0, 0.2329], ["N", 0.1667, 0.1667, 0.2329], ["N", 0.3333, 0.5, 0.2329], ["N", 0.5, 0.8333, 0.2329], ["N", 0.5, 0.3333, 0.2329], ["N", 0.6667, 0.6667, 0.2329], ["N", 0.8333, 1.0, 0.2329], ["N", 0.6667, 0.1667, 0.2329], ["N", 0.8333, 0.5, 0.2329], ["N", 0.0, 0.8333, 0.2329], ["N", 1.0, 0.3333, 0.2329], ["H", 0.3333, 1.0, 0.2545], ["H", 0.1667, 0.1667, 0.2545], ["H", 0.3333, 0.5, 0.2545], ["H", 0.5, 0.8333, 0.2545], ["H", 0.6667, 0.6667, 0.2545], ["H", 0.6667, 0.1667, 0.2545], ["H", 0.8333, 0.5, 0.2545], ["H", 0.0, 0.8333, 0.2545], ["H", 1.0, 0.3333, 0.2545], ["B", 0.0494, 0.6799, 0.6318], ["B", 0.691, 0.3231, 0.733], ["N", 0.5248, 0.6066, 0.7108], ["B", 0.4488, 0.9886, 0.7909], ["N", 0.5787, 0.4971, 0.896], ["Si", 0.8841, 0.044, 0.833], ["Si", 0.5695, 0.9057, 0.7488], ["O", 0.7965, 0.7899, 0.7927], ["B", 0.4301, 0.4162, 0.9005], ["B", 0.4571, 0.6733, 0.6462], ["Si", 0.99, 0.753, 0.8757], ["N", 0.005, 0.626, 0.8569], ["N", 0.566, 0.0219, 0.7719], ["O", 0.8582, 0.6842, 0.9605], ["N", 0.6769, 0.2037, 0.9241], ["O", 0.2401, 0.6372, 0.7105], ["N", 0.5962, 0.3038, 0.6372], ["N", 0.2446, 0.5052, 0.7589], ["B", 0.8464, 0.0985, 0.891], ["Si", 0.6629, 0.0764, 0.8022], ["Si", 0.718, 0.0913, 0.9419], ["O", 0.0684, 0.6307, 0.6808], ["Si", 0.6613, 0.7, 0.6896], ["Si", 0.9114, 0.6011, 0.9376], ["N", 0.1644, 0.1701, 0.8485], ["N", 0.7489, 0.9809, 0.8088], ["Si", 0.6636, 0.4508, 0.664], ["B", 0.2824, 0.2223, 0.7269], ["O", 0.5842, 0.9876, 0.9616], ["Si", 0.7394, 0.2516, 0.8897], ["B", 0.8308, 0.3756, 0.8137], ["B", 0.2036, 0.6982, 0.69], ["O", 0.3125, 0.9356, 0.7848], ["Si", 0.9664, 0.4819, 0.6643], ["B", 0.6882, 0.4604, 0.8992], ["N", 0.7641, 0.4617, 0.742], ["O", 0.3024, 0.8241, 0.6785], ["O", 0.4311, 0.5329, 0.6349], ["B", 0.7723, 0.5682, 0.7284], ["N", 0.2943, 0.6012, 0.9605], ["N", 0.2416, 0.6407, 0.8148], ["Si", 0.8726, 0.8318, 0.9456], ["B", 0.5339, 0.3915, 0.9599], ["O", 0.3066, 0.1502, 0.7061], ["Si", 0.6509, 0.1207, 0.6991], ["B", 0.7032, 0.9592, 0.6938], ["B", 0.2465, 0.1834, 0.7767], ["Si", 0.952, 0.9679, 0.6912], ["O", 0.0447, 0.9349, 0.9468], ["N", 0.5323, 0.1475, 0.6805], ["O", 0.242, 0.3068, 0.6259], ["O", 0.1265, 0.3512, 0.7203], ["N", 0.1635, 0.3559, 0.8128], ["O", 0.8974, 0.1588, 0.6268], ["B", 0.389, 0.6842, 0.8228], ["O", 0.0201, 0.9587, 0.7207], ["N", 0.1938, 0.1382, 0.7501], ["N", 0.771, 0.7916, 0.9173], ["B", 0.5189, 0.0365, 0.8708], ["O", 0.7806, 0.669, 0.7137], ["O", 0.8512, 0.1773, 0.9624], ["N", 0.9347, 0.6987, 0.6264], ["O", 0.7501, 0.2525, 0.7197], ["N", 0.2867, 0.2239, 0.802], ["O", 0.8657, 0.034, 0.8684], ["Si", 0.6788, 0.6753, 0.8893], ["B", 0.4768, 0.784, 0.8706], ["N", 0.6112, 0.9642, 0.7153], ["Si", 0.4751, 0.2305, 0.7018], ["Si", 0.822, 0.527, 0.8541], ["N", 0.0567, 0.8969, 0.7687], ["O", 0.4673, 0.9058, 0.8789], ["N", 0.9899, 0.5304, 0.9574], ["O", 0.7602, 0.498, 0.9244], ["B", 0.7365, 0.8728, 0.7881], ["N", 0.9855, 0.3435, 0.6717], ["O", 0.259, 0.0089, 0.9145], ["O", 0.6637, 0.1267, 0.867], ["O", 0.424, 0.5997, 0.8065], ["O", 0.9817, 0.8779, 0.6675], ["N", 0.9039, 0.2601, 0.8936], ["Si", 0.1532, 0.8188, 0.7772], ["N", 0.0145, 0.733, 0.9125], ["Si", 0.0784, 0.6197, 0.8239], ["N", 0.0335, 0.5422, 0.6311], ["O", 0.2054, 0.3255, 0.9621], ["O", 0.4417, 0.1048, 0.8729], ["N", 0.5311, 0.3948, 0.6895], ["B", 0.029, 0.3363, 0.8202], ["N", 0.984, 0.9644, 0.8256], ["N", 0.98, 0.4375, 0.8167], ["N", 0.7122, 0.629, 0.6601], ["O", 0.9367, 0.2093, 0.831], ["B", 0.7014, 0.8674, 0.9064], ["N", 0.3339, 0.2751, 0.8889], ["O", 0.2603, 0.4094, 0.6712], ["O", 0.2009, 0.3821, 0.8715], ["O", 0.1537, 0.7058, 0.7555], ["Si", 0.1622, 0.6174, 0.9456], ["N", 0.013, 0.1361, 0.6792], ["Si", 0.2613, 0.6561, 0.7441], ["O", 0.0861, 0.9211, 0.8679], ["O", 0.5424, 0.2412, 0.7329], ["N", 0.5955, 0.3116, 0.9642], ["B", 0.0884, 0.0181, 0.8479], ["O", 0.187, 0.8096, 0.6295], ["O", 0.4824, 0.243, 0.9221], ["B", 0.471, 0.464, 0.709], ["B", 0.5327, 0.1587, 0.6495], ["B", 0.203, 0.2506, 0.8203], ["B", 0.0842, 0.9937, 0.7459], ["Si", 0.8605, 0.7686, 0.6463], ["B", 0.3074, 0.4119, 0.6447], ["Si", 0.3461, 0.853, 0.6455], ["O", 0.4143, 0.7761, 0.7516], ["Si", 0.2624, 0.5116, 0.795], ["Si", 0.2635, 0.5171, 0.8926], ["N", 0.7365, 0.0769, 0.6748], ["N", 0.7732, 0.8802, 0.6928], ["Si", 0.1074, 0.3127, 0.6871], ["Si", 0.9597, 0.8403, 0.7996], ["O", 0.5083, 0.0258, 0.8181], ["N", 0.7579, 0.0154, 0.9138], ["O", 0.8292, 0.8652, 0.6222], ["N", 0.7367, 0.3962, 0.8792], ["N", 0.3731, 0.7218, 0.6325], ["B", 0.5898, 0.2465, 0.937], ["O", 0.3399, 0.6661, 0.8797], ["O", 0.7709, 0.4537, 0.8235], ["Si", 0.3313, 0.4717, 0.9497], ["O", 0.825, 0.8931, 0.9717], ["N", 0.4851, 0.4786, 0.9635], ["O", 0.7504, 0.2447, 0.8035], ["O", 0.6778, 0.8611, 0.7624], ["Si", 0.8954, 0.171, 0.6606], ["N", 0.4651, 0.0213, 0.6342], ["N", 0.1213, 0.5018, 0.9129], ["N", 0.0453, 0.739, 0.8059], ["N", 0.6016, 0.7776, 0.8859], ["Si", 0.1427, 0.8757, 0.9314], ["B", 0.01, 0.3776, 0.9049], ["Si", 0.3704, 0.1467, 0.8971], ["N", 0.3634, 0.4841, 0.915], ["B", 0.2293, 0.272, 0.8705], ["O", 0.5524, 0.7394, 0.6654], ["O", 0.8088, 0.4492, 0.6709], ["N", 0.808, 0.6674, 0.8689], ["B", 0.2454, 0.4124, 0.7366], ["N", 0.2, 0.7959, 0.9545], ["N", 0.3484, 0.3709, 0.7275], ["O", 0.4847, 0.7744, 0.8407]]}, "definitions": "The barrier for holes is the channel's valence edge less the insulator's, and that for electrons is the insulator's conduction edge less the channel's. By our own rule, the glass's valence edge passes over one filled level for every 20 anions, which in oxides usually puts it 0.2 to 0.7 eV under the highest, and with nitrogen can put it further. Its conduction edge passes over up to as many empty levels that are spread over fewer than ten atoms.", "notes_on_the_results": {"why_null": "Most of this design's stacks have no gap, so charge can cross their interfaces and pin the line-up. The mean barriers are left null, as are those of each stack with no gap."}, "run_times": ["r²SCAN and HSE06 on the channel's crystal (4 atoms): 11 s on 16 vCPUs (Intel Xeon).", "melt, quench and vibrations of the glass with PET-MAD, 6 runs (134 atoms): 2,692 to 3,942 s each on 4 vCPUs (AMD EPYC).", "r²SCAN relaxation of the glass in the DFT code, 6 runs (134 atoms): 124 to 502 s each on 16 vCPUs (AMD EPYC, Intel Xeon).", "levels of the glass in the DFT code, once with HSE06 and twice with dielectric-dependent PBE0, 6 runs (134 atoms): 276 to 557 s each on 16 vCPUs (AMD EPYC, Intel Xeon).", "melt and quench of the insulator on the channel with PET-MAD, 10 runs (319 atoms): 770 to 2,719 s each on 16 vCPUs (AMD EPYC, Intel Xeon).", "r²SCAN relaxation of the stack in the DFT code, 10 runs (409 atoms): 427 to 879 s each on 16 vCPUs (Intel Xeon)."]}